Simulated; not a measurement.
{"material": "amorphous C₆₅B₂₅N₁₀ at 2.802 g/cm³", "nominal_atomic_percent": {"B": 25.0, "C": 65.0, "N": 10.0}, "how_its_cells_were_made": "Learned potentials (NEPs) cooled 6 melts of about 101 atoms (starting temperature 4500 to 5100 K) at 10 to 39 K/ps, at the stated density. Of several coolings of each, the amorphous one of lowest energy was annealed by the learned potential PET-MAD. The amorphous ones were 3 from NEP89. VASP, in r²SCAN+rVV10 without spin, then relaxed each glass's atoms at 0 K. Springs hindered gas molecules from forming while it was hot. The density is an input. So fast a quench leaves far more dangling bonds than a real film has, and the composition may really crystallise or unmix.", "cell": "Number 3 of 3. One cell's values scatter about the glass's.", "atoms_in_the_cell": {"B": 26, "C": 67, "N": 10}, "structure": {"method": "A learned potential's quench, last relaxed in r²SCAN+rVV10 by our DFT code.", "cubic_cell_side_angstrom": 8.99, "positions_angstrom": {"B": [[3.66, 6.5, 1.23], [2.97, 7.67, 4.72], [2.3, 0.7, 7.44], [1.67, 1.03, 4.96], [5.61, 4.54, 7.22], [5.69, 7.39, 5.2], [3.32, 2.14, 0.32], [8.82, 8.26, 4.17], [0.5, 8.28, 8.6], [4.47, 4.91, 2.89], [2.11, 5.5, 8.86], [4.94, 2.14, 2.97], [1.81, 4.34, 3.12], [7.32, 3.53, 8.35], [1.46, 6.44, 5.43], [6.16, 5.17, 0.92], [3.55, 7.73, 6.64], [6.35, 2.11, 6.65], [5.51, 2.87, 0.55], [8.31, 3.43, 3.18], [8.47, 1.76, 4.69], [4.48, 0.71, 8.34], [8.95, 0.05, 6.49], [8.8, 5.34, 7.26], [6.84, 5.17, 3.98], [4.64, 0.38, 5.78]], "C": [[0.56, 2.41, 6.96], [7.13, 8.23, 8.98], [2.65, 7.88, 3.21], [5.24, 8.63, 1.76], [8.87, 5.9, 3.59], [1.99, 3.21, 2.15], [6.1, 5.89, 5.16], [4.05, 5.08, 6.85], [5.21, 3.42, 5.06], [0.04, 2.92, 5.64], [3.73, 1.87, 3.97], [5.78, 7.33, 2.15], [7.85, 7.93, 6.38], [0.95, 1.88, 0.33], [2.05, 7.67, 6.2], [7.67, 6.03, 2.79], [2.61, 1.11, 3.73], [3.87, 5.33, 5.38], [3.23, 3.08, 1.49], [8.67, 4.22, 8.42], [5.53, 0.74, 2.51], [0.93, 5.68, 0.81], [7.07, 7.33, 2.63], [8.78, 2.04, 2.57], [3.03, 4.0, 7.1], [2.83, 5.89, 4.69], [7.76, 8.52, 3.09], [2.52, 6.66, 2.41], [3.12, 6.65, 8.66], [6.8, 0.66, 3.22], [4.73, 8.53, 0.36], [8.12, 7.53, 8.35], [4.54, 3.45, 1.93], [1.9, 1.88, 6.3], [6.18, 0.85, 5.69], [8.95, 0.82, 8.86], [7.9, 0.86, 2.2], [7.81, 6.58, 7.15], [3.88, 2.71, 5.13], [2.11, 4.14, 8.1], [0.91, 2.36, 1.75], [2.97, 2.89, 6.16], [2.24, 1.11, 0.05], [0.41, 4.19, 5.22], [1.36, 6.82, 1.55], [3.41, 7.87, 0.45], [7.64, 0.63, 0.7], [5.81, 7.83, 8.62], [5.48, 6.84, 7.7], [5.1, 6.06, 1.72], [0.37, 4.5, 3.73], [6.39, 5.98, 6.88], [6.07, 2.76, 4.01], [8.57, 1.32, 7.48], [2.54, 0.09, 2.62], [8.7, 5.04, 0.7], [2.36, 8.87, 1.05], [2.89, 5.43, 3.25], [7.58, 5.26, 1.5], [6.86, 1.53, 4.44], [7.27, 2.0, 7.87], [4.07, 6.48, 7.52], [0.76, 5.2, 6.1], [6.69, 8.38, 5.82], [6.81, 1.77, 0.2], [4.97, 4.85, 4.57], [0.88, 3.23, 8.22]], "N": [[0.29, 0.46, 4.95], [7.01, 3.77, 3.64], [1.2, 7.97, 0.92], [4.37, 8.04, 5.18], [3.81, 0.25, 7.08], [1.3, 8.55, 7.14], [6.05, 4.18, 8.74], [5.88, 3.37, 6.32], [0.36, 6.88, 4.34], [4.56, 2.09, 8.67]]}}, "density": {"method": "It's an input.", "g_per_cm3": 2.8}, "pressure": {"method": "The static pressure at that density, in r²SCAN+rVV10 by our DFT code.", "known_error": "It was within 1.5 GPa of VASP's in 19 films. It depends on the quench, and isn't a prediction of a deposited film's stress.", "gpa": 5.2}, "thermal_conductivity": {"method": "Calculated by the harmonic theory of Allen and Feldman, in r²SCAN+rVV10 without spin, by our plane-wave PAW DFT code. That relaxed the cell's atoms again at its volume, to 0.003 eV/Å, and found its force constants by perturbation theory, at 500 eV and the k-point (¼, ¼, ¼). They were interpolated to 4×4×4 wavevectors. The long-ranged forces of the Born charges are left out in this cell, where the filled and empty levels at that k-point, which may be a defect's, lie within 0.5 eV, and the levels there are smeared by 0.05 eV. A mode's diffusivity sums its couplings to the others by the heat flux, and we gave that sum's delta function a Gaussian's standard deviation of 2.6 meV, which is four spacings of the lower half of the modes. The modes have Bose–Einstein statistics, and the structure is frozen at every temperature. Anharmonicity, the long free paths of sound waves, any electrons' heat and a film's interfaces are left out.", "known_error": "It failed its check, and can read far too low. For 17 films of silicon nitride, silicon and carbon at room temperature, it gave a median 0.7 of the measured value, and 0.4 to 1.0 for eight in ten. It told them apart no better than one constant does. Hydrogenated silicon came out at a third of the measured value, and a bulk diamond-like carbon at under a tenth. Three carbon films read 0.8 to 1.5 at room temperature, and 0.4 to 0.9 at 100 K.", "cautions": ["Some of these results are doubtful; see the notes after them."], "at_300_k_w_per_m_k": 2.08, "along_x_y_and_z_at_300_k_w_per_m_k": [2.09, 2.3, 1.84], "by_temperature_w_per_m_k": {"100 K": 0.472, "150 K": 0.907, "200 K": 1.35, "250 K": 1.74, "300 K": 2.08, "400 K": 2.56, "500 K": 2.88, "600 K": 3.08}, "notes_on_the_results": {"cautions": ["In this cell, halving or doubling the Gaussian changes the value at 300 K by 11%.", "In this cell, halving or doubling the Gaussian changes the value at 100 K by 35%."]}}, "notes_on_the_results": {"remarks": ["3 of the 6 melts ended with crystallites or stacked layers, and are left out."]}, "run_times": ["r²SCAN+rVV10 relaxation, perturbation theory and Allen–Feldman sums in our DFT code (103 atoms): 276 s on 16 vCPUs (AMD EPYC)."]}